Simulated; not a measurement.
{"formula": "VSe2", "space_group": "P-3m1", "property": "the elastic constants, and the bulk, shear and Young's moduli", "method": {"name": "small strains, starting from the crystal as relaxed in AM05", "program": "VASP 6.6.1", "run_in": "AM05", "as_run": ["VASP strained the relaxed crystal, in AM05."], "by_quantity": ["elastic constant C₁₁, elastic constant C₁₂, elastic constant C₁₃, elastic constant C₃₃, elastic constant C₄₄, elastic constant C₆₆: AM05; from a calculation that gave no moduli"], "in_general": "The cell is strained slightly along each independent direction, its atoms are relaxed, and the elastic constants are read from the stresses, in the ground state's own method and magnetic order. The moduli are Hill's means for a dense polycrystal at 0 K. They say how a perfect crystal gives at first, and nothing of when it yields or breaks. Our DFT code, VASP or ABINIT gives the forces and stresses, and our own scripts fit the constants to them. Outside our DFT code they also relax the atoms, and they correct VASP's stress for its cutoff.", "caveats": ["The ground state's runs didn't search the filling of the open d or f shell, so a state of lower energy, perhaps with a gap, may have been missed."]}, "notes": ["VASP strained the relaxed crystal, in AM05."], "values": {"bulk_modulus_in_GPa": null, "shear_modulus_in_GPa": null, "Young's_modulus_in_GPa": null}, "structure": {"cell": {"a": 3.263, "c": 7.388}, "sites": [["V", "1a", 0, 0, 0], ["Se", "2d", "1/3", "2/3", 0.2135]], "relaxed_in": "AM05", "starting_structure": "a calculated one from the Materials Project"}, "notes_on_the_results": {"notes": ["Elastic constants in GPa (atoms relaxed under strains of about 2%, x along a and y in the plane of a and b): C₁₁ = 108, C₁₂ = 17.2, C₁₃ = −0.2, C₃₃ = −0.6, C₄₄ = 0.3, C₁₄ = −0.1.", "No moduli are given, since the strain ε₃ costs too little to tell whether the crystal is mechanically stable."]}, "run_times": {"this_calculation": ["The learned potential PET-OMat, finite-difference Hessian to precondition DFT's relaxation, 5 runs (3 atoms): 8 to 9 s each on 4 vCPUs (Intel Xeon), summing to 41 s.", "VASP, AM05 relaxation in a fixed cell for the elastic constants, 5 runs (3 atoms, 5,290 k-points, spin-polarised): from 3.6 min (2 steps) to 24 min (3 steps) on 16 vCPUs (AMD EPYC), summing to 85 min.", "Together these used 23 vCPU-hours."]}}